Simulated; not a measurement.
{"formula": "LaEuTe2", "space_group": "R-3m", "property": "Mössbauer parameters", "of": {"nucleus": "151Eu"}, "method": {"name": "r²SCAN+rVV10", "program": "dft", "known_error": "In our tests its isomer shifts missed 26 measured ones by 1.3 mm/s on average, of a range of 14."}, "notes": ["The parameters are for atoms at rest. Velocities are for the γ ray of 21.54 keV. The coupling is eQVzz, for the ground level's tabulated quadrupole moment Q of +903 mb (Stone, IAEA, INDC(NDS)-0833, 2021).", "The isomer shift is against EuF₃, from the density at the nucleus by a straight line that is fitted to the measured shifts of 26 sites. It spreads the shifts of Eu(II) about half as widely again as they are measured. For Eu(III) it has held only in oxides and a fluoride. Beside Cl and Br, r²SCAN left that ion partly divalent, and its shift 4 mm/s too low. We haven't compared this nucleus's calculated couplings with measured ones.", "Spin–orbit coupling is left out, which can move the gradients at and beside Eu and Te. In our tests it moved some heavy elements' by next to nothing, and Bi's in Bi₂Se₃ by over half.", "The gradients are those of the magnetic state, whose order, uneven filling of the orbitals or slight distortion can give a site a gradient or an asymmetry that the structure's symmetry forbids.", "In a metal, Eu that is really trivalent or of intermediate valence can come out too nearly divalent, with a shift that is several mm/s too low.", "The remaining notes are on the crystal's structure and ground state.", "r²SCAN puts Eu's filled 4f levels too high, which narrows the gap of a compound of divalent Eu or closes it, and its volume can be 5% too small."], "caution": "Some of these results are doubtful; see the notes after them.", "values": {"sites": {"Eu": {"isomer_shift_mm_per_s": -11.8, "quadrupole_coupling_mm_per_s": 0.09}}}, "structure": {"cell": {"a": 4.556, "c": 22.546}, "sites": [["La", "3a", 0, 0, 0], ["Eu", "3b", 0, 0, 0.5], ["Te", "6c", 0, 0, 0.2491]], "relaxed_in": "r²SCAN+rVV10", "starting_structure": "a calculated one from the Alexandria database"}, "ground_state": {"method": "r²SCAN+rVV10", "program": "dft", "energy_above_hull_meV_per_atom": 9, "magnetic_order": "antiferromagnetic", "kind_of_order_is_decided_in_this_method": false}, "notes_on_the_results": {"notes": ["At Eu, a coarser mesh of k-points changes the quadrupole coupling by 0.05 mm/s.", "So its gradient, in 10²¹ V/m², isn't given as a value: Vzz = +0.073 along c and η = 0.", "No hyperfine field is given, since in our tests at Eu and Gd its contact part was 3 to 8 times the whole measured field.", "The remaining notes are on the crystal's structure and ground state.", "The magnetic order is undecided, since the lowest states are too close to rank with confidence.", "r²SCAN+rVV10 can choose the wrong magnetic order in a metal."]}, "run_times": {"this_property": ["r²SCAN+rVV10 single point with electric field gradients, 2 runs (8 atoms, spin-polarised): 1.9 min (784 k-points) and 1.9 min (1,682 k-points) on 16 vCPUs."]}}